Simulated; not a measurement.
{"formula": "Tl4SiS4", "space_group": "Cc", "property": "point defect", "of": {"defect": "O on S's site", "site": ["S", "4a", 0.4693, 0.0641, 0.6211]}, "method": {"name": "HSE06 supercell at one k-point, with the atoms held where r²SCAN+rVV10 left them after a search in PBEsol, and corrected for its size", "program": "VASP 6.6.1, with our DFT code for the band gap and the permittivities, and pydefect 0.10.1 for the correction"}, "notes": ["Charges from +2 to −2 were calculated, in a supercell of 54 atoms whose images lie 11.2 Å apart. There, at one mean-value k-point, away from Γ, VASP relaxed 20 defect structures with PBEsol, and then, with r²SCAN+rVV10, the best at each charge that the defect held. A relaxation stops, often at its first step in the second functional, once it is predicted to gain under 4 meV more in the first or 8 meV in the second, and that gain is counted. One that runs out of steps may have up to 50 meV left. The size correction (after Kumagai and Oba) uses a static permittivity of 20 to 35 by axis. Of three sites it is on the one that is lowest at a charge of 0, by 0.09 and 0.15 eV in PBEsol. Its other charges were started only there, and on another site its levels may differ. Of the four sites that S has, only three were calculated.", "An electron that might trap itself beside it wasn't sought. Only the nearest neighbours are listed, so longer bonds may be left out.", "In such a compound of Tl, HSE06's gap may be too wide as well as too narrow, and the levels' depths err with it.", "The remaining notes are on the crystal's structure and ground state.", "The gap in r²SCAN+rVV10 is typically 20 to 30% too narrow, by our tests.", "With spin–orbit coupling a gap in r²SCAN+rVV10 is usually too narrow, so it needn't be nearer the real one than the gap without."], "caution": "Some of these results are doubtful; see the notes after them.", "structure": {"cell": {"a": 12.526, "b": 11.184, "c": 7.513, "beta": 112.79}, "sites": [["Tl", "4a", 0, -0.0022, 0], ["Tl", "4a", 0.0902, 0.2909, 0.4738], ["Tl", "4a", 0.1625, 0.374, 0.9953], ["Tl", "4a", 0.2967, 0.1133, 0.9042], ["Si", "4a", 0.3731, 0.2102, 0.4487], ["S", "4a", 0.2066, 0.1475, 0.2644], ["S", "4a", 0.3523, 0.3484, 0.6271], ["S", "4a", 0.456, 0.2779, 0.2709], ["S", "4a", 0.4693, 0.0641, 0.6211]], "relaxed_in": "r²SCAN+rVV10", "starting_structure": "a calculated one from the Materials Project"}, "values": {"host_band_gap_eV": 2.44, "stable_charges": null, "transition_levels": [{"charges": "0/-1", "above_valence_band_eV": null, "below_conduction_band_eV": null}]}, "ground_state": {"method": "r²SCAN+rVV10", "program": "our DFT code", "energy_above_hull_meV_per_atom": 0, "magnetic_order": "none"}, "notes_on_the_results": {"notes": ["VASP then ran HSE06 on three of the defect's structures and on the perfect cell, with the atoms held. Those are the states that were stable in r²SCAN or might become so, and the hybrid hasn't tested any other charge. The valence-band top is the perfect cell's highest level, moved by r²SCAN's step from its k-point to the true top, and the gap of 2.4 eV is HSE06's by our DFT code. These values leave out spin–orbit coupling, which narrows the ground state's gap by 0.27 eV.", "A carrier is widely spread in the hybrid. In so small a cell its exchange with itself and the size correction then make its level too deep, so that isn't settled.", "As the Fermi level rises through the gap, the defect's charge seems to go from 0 to −1. (0/−1) isn't settled, and came out 2.35 eV above the valence-band top and 0.09 eV below the conduction-band bottom. No positive state was found to be stable in the gap.", "Counting from the valence-band top, the study from r²SCAN+rVV10's energies, in the same gap, has (0/−2) at 2.36 eV. Not all of that study's levels are settled.", "At a charge of 0, it has 1 Si at 1.63 Å, where S had 1 Si at 2.14 Å, and lies 0.6 Å off the site. At a charge of −1, with one unpaired electron and 51% of the atoms' spin on three Tl, it has 1 Si at 1.63 Å, where S had 1 Si at 2.14 Å, and lies 0.7 Å off the site.", "At a charge of −1 a carrier has a wide orbital, which in so small a cell gains up to 0.09 eV too much by exchange with itself, so it may be bound that much less.", "In r²SCAN another spin lay about as low at a charge of −2. The hybrid wasn't run with that spin, so such a charge may be more stable than it seems here."], "on_the_method": {"known_error": "This sort of defect wasn't checked systematically, but donors' levels deeper than 0.1 eV were 0.3 eV from measured ones on average, and anion vacancies' 0.5 eV."}}, "run_times": {"this_property": ["Our DFT code, r²SCAN single point (18 atoms, 24 k-points): 22 s on 4 vCPUs (AMD EPYC).", "Our DFT code, r²SCAN single point (18 atoms, 80 k-points): 15 s on 16 vCPUs (AMD EPYC).", "Our DFT code, r²SCAN single point with band energies, 3 runs (18 atoms, 24 k-points): from 13 s (bands at 27 k-points) to 25 s (bands at 68 k-points) on 16 vCPUs (AMD EPYC), summing to 58 s.", "Our DFT code, HSE06 single point with band energies (18 atoms, 3×3×3 k-mesh, bands at 3 k-points): 2.0 min on 16 vCPUs (AMD EPYC).", "Our DFT code, r²SCAN single point with band energies (18 atoms, 36 k-points, bands at 4 k-points): 28 s on 4 vCPUs (Intel Xeon).", "Our DFT code, r²SCAN DFPT Γ-point phonons, permittivity and Born charges with their ground state (18 atoms, 36 k-points, further k-points of its own for the field's response): 93 s on 16 vCPUs (Intel Xeon).", "Our DFT code, r²SCAN DFPT Γ-point phonons with their ground state (18 atoms, 120 k-points): 92 s on 16 vCPUs (AMD EPYC).", "pydefect, finite-size charge corrections, 22 runs: 2 to 3 s each on 4 vCPUs, summing to 50 s.", "Its runs, timed or not, include those on the perfect crystal, and the semilocal search for the defect's structures."]}}